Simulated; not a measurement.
{"formula": "V2Ni5Ir2", "space_group": "P-1", "property": "relaxed structure and formation energy", "method": {"name": "r²SCAN", "program": "dft", "known_error": "On alloys and other crystals with few anions or none in our tests, it missed measured formation enthalpies by 0.05 eV per atom and volumes by 1.5% on average. Its competing phases and elements may have used any of our builds. Put on one zero, their energies agreed within 0.13 meV per atom in nine of ten, but about one magnetic run in fifty ended in another state."}, "notes": ["A learned potential took the relaxation's first steps, and DFT finished it. No distortion of lower symmetry was looked for, except any that an order of spins or orbitals brings, so the crystal may be unstable against one.", "The values with spin–orbit coupling rest on a further run, with no atom moved. All the others leave it out.", "The hull is built from a list of measured and predicted phases of these elements, in the same method. Most of those were relaxed by a learned potential and then loosely by DFT, which in a few left the potential's cell as it was.", "In our tests the cohesive energies of 22 transition metals missed by 0.4 eV per atom on average, and a compound carries its elements' errors in proportion.", "The states at the Fermi level are averaged over about 0.1 eV.", "A label such as Ni1 counts that element's sites, in the structure's order.", "The formation energy is relative to bcc V, ferromagnetic fcc Ni and fcc Ir.", "Our list of phases has no other structure of this formula, so none was compared."], "structure": {"cell": {"a": 4.437, "b": 4.445, "c": 5.693, "alpha": 75.53, "beta": 83.08, "gamma": 81.12}, "sites": [["V", "2i", 0.1212, 0.5628, 0.7595], ["Ni", "1a", 0, 0, 0], ["Ni", "2i", 0.2277, 0.1029, 0.5565], ["Ni", "2i", 0.4327, 0.2175, 0.1098], ["Ir", "2i", 0.3189, 0.6709, 0.3223]], "relaxed_in": "r²SCAN", "before_relaxation": {"source": "a calculated one from the Alexandria database", "space_group": "P-1", "cell": {"a": 4.485, "b": 4.487, "c": 5.754, "alpha": 75.48, "beta": 83.14, "gamma": 80.97}, "sites": [["V", "2i", 0.1202, 0.5622, 0.7598], ["Ni", "1a", 0, 0, 0], ["Ni", "2i", 0.2266, 0.104, 0.5567], ["Ni", "2i", 0.4324, 0.219, 0.1098], ["Ir", "2i", 0.32, 0.6711, 0.3226]]}}, "values": {"formation_energy_eV_per_atom": -0.213, "energy_above_hull_meV_per_atom": 83, "cohesive_energy_eV_per_atom": 5.42, "band_gap_eV": 0.0, "states_at_fermi_level_per_eV_per_atom": 1.0, "unenhanced_sommerfeld_coefficient_mJ_per_K2_per_mol_of_atoms": 2.35, "density_g_per_cm3": 12.1, "volume_Å3_per_atom": 11.89, "magnetic_order": "none", "formation_energy_with_spin_orbit_eV_per_atom": -0.217, "band_gap_with_spin_orbit_eV": 0.0, "states_at_fermi_level_with_spin_orbit_per_eV_per_atom": 0.99, "dimensions_of_bonding": 3, "is_polar": false, "nearest_neighbours_Å": {"Ni–Ir": 2.48, "V–Ni": 2.48, "Ni–Ni": 2.49}, "neighbours": {"V": "8 Ni at 2.48 to 2.64 Å, 3 Ir (2 at 2.49 and 1 at 2.58 Å) and 1 V at 2.77 Å [cuboctahedron]", "Ni1": "2 Ir at 2.48 Å, 6 Ni (2 at 2.49, 2 at 2.56 and 2 at 2.61 Å) and 4 V (2 at 2.60 and 2 at 2.64 Å) [cuboctahedron]", "Ni2": "3 V (1 at 2.48, 1 at 2.54 and 1 at 2.55 Å), 5 Ni at 2.52 to 2.57 Å and 4 Ir (2 at 2.56, 1 at 2.61 and 1 at 2.62 Å) [cuboctahedron]", "Ni3": "6 Ni at 2.49 to 2.63 Å, 3 Ir (2 at 2.53 and 1 at 2.56 Å) and 3 V (2 at 2.59 and 1 at 2.60 Å) [cuboctahedron]", "Ir": "8 Ni at 2.48 to 2.62 Å, 3 V (2 at 2.49 and 1 at 2.58 Å) and 1 Ir at 2.73 Å [cuboctahedron]"}, "lowest_mixture_of_other_formulas": [{"formula": "VNi3", "space_group": "I4/mmm", "share_of_atoms": 0.593, "formation_energy_eV_per_atom": -0.223, "structure_is_from": "the Materials Project"}, {"formula": "VIr3", "space_group": "P6_3/mmc", "share_of_atoms": 0.296, "formation_energy_eV_per_atom": -0.554, "structure_is_from": "the Materials Project"}, {"formula": "Ni", "share_of_atoms": 0.111}], "energy_above_that_mixture_meV_per_atom": 83}, "notes_on_the_results": {"notes": ["The VIr₃ in the mixture lies 19 meV per atom below a measured form, which is in space group Pm-3m (COD 1538096).", "No lower state came from starting with parallel or opposed spins."]}, "run_times": {"relaxation_and_ground_state": ["The learned potential PET-OMat, first guess at the structure, which DFT may not use (9 atoms): 8 s on 4 vCPUs (Intel Xeon).", "r²SCAN single point, 3 runs (9 atoms): from 21 s (320 k-points, light settings) to 49 s (90 k-points, spin-polarised) on 4 vCPUs (Intel Xeon), summing to 98 s.", "r²SCAN single point, 19 runs: from 8 s to 39 s (both of those: 9 atoms, 320 k-points, spin-polarised, light settings) on 16 vCPUs, summing to 8.2 min.", "r²SCAN relaxation (9 atoms, 378 k-points, 6 steps): 11 s on 16 vCPUs (AMD EPYC).", "r²SCAN single point with band energies (9 atoms, 432 k-points, bands at 1,129 k-points): 29 s on 16 vCPUs (Intel Xeon).", "r²SCAN single point with density of states (9 atoms, 196 k-points, 1,568-point k-mesh for the density of states): 8 s on 16 vCPUs (AMD EPYC).", "r²SCAN+SOC single point with density of states (9 atoms, 196 k-points, 1,568-point k-mesh for the density of states): 75 s on 16 vCPUs (Intel Xeon).", "Together these used 2.8 vCPU-hours."]}}